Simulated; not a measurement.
{"material": "amorphous Y₀.₉Ge₀.₁O₁.₅₅ on GaN", "family": "amorphous insulators on GaN and silicon carbide", "design": {"channel": "GaN", "host": "Y", "guest": "Ge", "share": 0.1, "nitrogen": 0}, "what": "one cell of amorphous Y₀.₉Ge₀.₁O₁.₅₅", "formula": "Y36Ge4O62", "method": "Quenched from the melt with the learned potential PET-MAD, which also gave the vibrations, and relaxed with its cell in r²SCAN (our DFT code). The gap with vibrations is from one snapshot, so its difference from the gap at rest is noisy. A gap is at Γ. It passes over one filled level for every 20 anions, and up to as many empty ones that are spread over fewer than ten atoms. The optical permittivity is from r²SCAN in VASP.", "check_against_measurements": {"summary": "Barriers for holes were compared with 18 photoemission values from three groups, mostly of simple oxides on GaN. A change of insulator within one group's values was 0.63 eV off, against 1.03 eV for predicting no change, but among the metal oxides alone it was hardly better than predicting no change. Barriers for electrons failed the same check (1.6 eV off, no better than no change), and oxynitrides, the interface's own dipole and the other properties are unchecked.", "properties": {"barrier for holes": {"bar": "missed, with an error in a change of 0.63 eV, where 0.5 was allowed and predicting no change gives 1.03", "least_change_taken_as_resolved": "0.65 eV"}}, "failed": {"barrier for electrons": "an error in a change of 1.63 eV, against a bar of 0.50 and 1.60 for predicting no change"}}, "known_limit": "Against 12 measured cases on GaN and SiC, ten of this method's conduction edges were within about 0.8 eV, as often high as low. MgO's was about 3 eV too low, and that of an oxide of Al and Ti 1.5 eV too high. So a change in the barrier for electrons between insulators was no better than predicting none.", "caveats": ["By our own rule, a cell is partly crystallised if its cations' strongest Bragg peak is over half a perfect crystal's. Glassy ones have 0.15 to 0.4 of it, and some lie between.", "The hybrid's gaps of these glasses can miss those of real films by about 2 eV either way. Silica's is 9.9 eV against a measured 8.9 (Afanas'ev and Stesmans, 2000), and MgO's barriers on GaN are 2.3 eV for holes and 0.1 for electrons, against a measured 1.2 and 2.8 (Supardan and colleagues, 2019)."], "quench_ps": 14.1, "partly_crystallised": false, "density_g_cm3": 4.925, "optical_permittivity_zz": 3.712, "gap_ev": {"r2scan": 3.914, "hse06": 4.922, "dielectric_dependent_pbe0": 5.835, "dielectric_dependent_pbe0_with_vibrations": 5.563}, "cations": {"Ge": {"anions_around": 4.25, "median_bond_angstrom": 1.773}, "Y": {"anions_around": 6.25, "median_bond_angstrom": 2.281}}, "largest_force_left_ev_angstrom": 0.02, "structure_from_learned_potential": {"lattice_angstrom": [[11.48, 0.0, 0.0], [0.0, 11.48, 0.0], [0.0, 0.0, 11.48]], "sites_fractional": [["O", 0.7077, 0.5549, 0.697], ["O", 0.9532, 0.6539, 0.1781], ["Y", 0.816, 0.2562, 0.1537], ["O", 0.9881, 0.2103, 0.4832], ["Y", 0.0289, 0.332, 0.9561], ["Y", 0.0488, 0.7863, 0.0524], ["O", 0.6277, 0.2725, 0.1102], ["Y", 0.8803, 0.5544, 0.6039], ["O", 0.7025, 0.9133, 0.8419], ["O", 0.9389, 0.6759, 0.9304], ["Y", 0.8927, 0.781, 0.3124], ["O", 0.7236, 0.0445, 0.6], ["Y", 0.2878, 0.6029, 0.0703], ["O", 0.2176, 0.7758, 0.1587], ["O", 0.1366, 0.4844, 0.0233], ["Y", 0.0354, 0.2891, 0.6722], ["Y", 0.6529, 0.7402, 0.4723], ["Y", 0.3884, 0.705, 0.6043], ["O", 0.5577, 0.3923, 0.387], ["Y", 0.8652, 0.0892, 0.8414], ["O", 0.6864, 0.5469, 0.1838], ["Y", 0.5636, 0.7414, 0.1792], ["Y", 0.2759, 0.216, 0.1909], ["Ge", 0.0135, 0.2736, 0.3468], ["O", 0.3834, 0.151, 0.3642], ["O", 0.8121, 0.6193, 0.4356], ["O", 0.0445, 0.1791, 0.8285], ["O", 0.6995, 0.7967, 0.3001], ["O", 0.7275, 0.2309, 0.3304], ["O", 0.5537, 0.3396, 0.7247], ["Y", 0.3056, 0.1867, 0.5422], ["O", 0.194, 0.7107, 0.9399], ["O", 0.8545, 0.2261, 0.6939], ["Y", 0.7921, 0.2026, 0.5098], ["O", 0.4534, 0.5493, 0.6955], ["O", 0.9431, 0.954, 0.6852], ["O", 0.2113, 0.9691, 0.9852], ["O", 0.2443, 0.9808, 0.7405], ["O", 0.7682, 0.8065, 0.6149], ["O", 0.9566, 0.9272, 0.9357], ["Y", 0.5437, 0.4485, 0.086], ["Y", 0.3329, 0.9378, 0.1371], ["Y", 0.3739, 0.3892, 0.7897], ["Ge", 0.573, 0.8533, 0.9146], ["O", 0.4382, 0.105, 0.1339], ["O", 0.4293, 0.8497, 0.2822], ["O", 0.9722, 0.1595, 0.2497], ["Y", 0.0579, 0.0072, 0.3587], ["O", 0.3238, 0.3832, 0.5122], ["Y", 0.5713, 0.4543, 0.5759], ["Y", 0.2188, 0.7342, 0.3439], ["O", 0.682, 0.4731, 0.9379], ["O", 0.9674, 0.4311, 0.7892], ["O", 0.288, 0.8293, 0.4945], ["O", 0.2326, 0.7443, 0.7135], ["O", 0.4539, 0.0841, 0.5867], ["O", 0.2644, 0.5993, 0.4851], ["O", 0.1867, 0.0419, 0.4962], ["Y", 0.3907, 0.4914, 0.3446], ["Y", 0.565, 0.977, 0.6879], ["O", 0.7, 0.1835, 0.8765], ["O", 0.519, 0.8519, 0.551], ["O", 0.9061, 0.1734, 0.0137], ["Ge", 0.2103, 0.4784, 0.5619], ["O", 0.4096, 0.3562, 0.2021], ["O", 0.2181, 0.491, 0.7149], ["Y", 0.8689, 0.8043, 0.8093], ["O", 0.4267, 0.5143, 0.9432], ["Y", 0.4028, 0.962, 0.4367], ["Y", 0.142, 0.8831, 0.6132], ["O", 0.6568, 0.7269, 0.9795], ["Y", 0.7316, 0.3476, 0.79], ["O", 0.2215, 0.5593, 0.2534], ["O", 0.061, 0.4479, 0.5412], ["O", 0.0614, 0.8137, 0.4129], ["O", 0.8757, 0.9624, 0.4343], ["Y", 0.5341, 0.1565, 0.9717], ["O", 0.4496, 0.5944, 0.185], ["O", 0.2337, 0.2558, 0.706], ["Y", 0.0981, 0.6068, 0.8119], ["O", 0.3838, 0.2425, 0.9094], ["Y", 0.8117, 0.5777, 0.0388], ["O", 0.9039, 0.4126, 0.0778], ["O", 0.1924, 0.0423, 0.2246], ["O", 0.4902, 0.9903, 0.8773], ["O", 0.4601, 0.8264, 0.0282], ["O", 0.5158, 0.6116, 0.4642], ["Y", 0.3049, 0.8477, 0.8589], ["Y", 0.5737, 0.5991, 0.833], ["Y", 0.2298, 0.1302, 0.8584], ["Y", 0.7395, 0.4583, 0.3497], ["O", 0.9162, 0.3867, 0.3083], ["Ge", 0.8342, 0.9386, 0.5775], ["O", 0.4973, 0.7801, 0.792], ["O", 0.9816, 0.9076, 0.1945], ["O", 0.1477, 0.3257, 0.3015], ["O", 0.1579, 0.2143, 0.039], ["Y", 0.5377, 0.2266, 0.2807], ["Y", 0.0549, 0.4899, 0.1992], ["O", 0.7602, 0.3909, 0.5376], ["Y", 0.0465, 0.0558, 0.0761], ["O", 0.9801, 0.6922, 0.6906]]}, "structure_after_r2scan": {"lattice_angstrom": [[11.17, -0.17, 0.033], [-0.17, 11.657, -0.008], [0.033, -0.008, 11.612]], "sites_fractional": [["O", 0.7089, 0.5544, 0.6942], ["O", 0.9568, 0.6488, 0.1737], ["Y", 0.8151, 0.251, 0.1597], ["O", 0.991, 0.2153, 0.4873], ["Y", 0.0281, 0.3272, 0.9617], ["Y", 0.0554, 0.7877, 0.0491], ["O", 0.628, 0.2768, 0.1113], ["Y", 0.8818, 0.5593, 0.5989], ["O", 0.7054, 0.938, 0.8416], ["O", 0.9461, 0.6768, 0.9282], ["Y", 0.8969, 0.7726, 0.3085], ["O", 0.7253, 0.0476, 0.5981], ["Y", 0.288, 0.5999, 0.0678], ["O", 0.2243, 0.7717, 0.1537], ["O", 0.1388, 0.4768, 0.0285], ["Y", 0.0365, 0.2987, 0.6792], ["Y", 0.6575, 0.7483, 0.4771], ["Y", 0.3895, 0.7067, 0.6033], ["O", 0.5584, 0.3974, 0.3831], ["Y", 0.8585, 0.0918, 0.8405], ["O", 0.689, 0.554, 0.179], ["Y", 0.56, 0.7417, 0.1944], ["Y", 0.273, 0.2112, 0.1892], ["Ge", 0.0146, 0.271, 0.3491], ["O", 0.3817, 0.1524, 0.3676], ["O", 0.8145, 0.6249, 0.4348], ["O", 0.0414, 0.1843, 0.83], ["O", 0.7009, 0.7985, 0.3046], ["O", 0.7237, 0.2219, 0.3338], ["O", 0.5516, 0.3435, 0.7178], ["Y", 0.3017, 0.1859, 0.5418], ["O", 0.2006, 0.7069, 0.9378], ["O", 0.8517, 0.2329, 0.6931], ["Y", 0.7887, 0.2116, 0.5131], ["O", 0.4498, 0.5511, 0.6929], ["O", 0.9434, 0.9576, 0.6909], ["O", 0.2091, 0.9606, 0.987], ["O", 0.2337, 0.9754, 0.7416], ["O", 0.7593, 0.8118, 0.6295], ["O", 0.954, 0.9268, 0.939], ["Y", 0.5431, 0.4483, 0.084], ["Y", 0.3361, 0.937, 0.1345], ["Y", 0.3732, 0.3869, 0.7887], ["Ge", 0.5824, 0.8574, 0.9097], ["O", 0.438, 0.1062, 0.1357], ["O", 0.4196, 0.8464, 0.2867], ["O", 0.9744, 0.1552, 0.2556], ["Y", 0.0581, 0.0001, 0.3575], ["O", 0.3171, 0.3827, 0.5115], ["Y", 0.5702, 0.4594, 0.5733], ["Y", 0.2305, 0.7346, 0.3393], ["O", 0.6801, 0.4761, 0.9348], ["O", 0.9612, 0.4301, 0.8], ["O", 0.2864, 0.8258, 0.4984], ["O", 0.2315, 0.7405, 0.7131], ["O", 0.4492, 0.0836, 0.5885], ["O", 0.2644, 0.5988, 0.4849], ["O", 0.19, 0.0329, 0.4934], ["Y", 0.3847, 0.4864, 0.3417], ["Y", 0.5614, 0.9805, 0.6881], ["O", 0.698, 0.1933, 0.8758], ["O", 0.519, 0.8573, 0.5506], ["O", 0.9002, 0.167, 0.0185], ["Ge", 0.2081, 0.4802, 0.5619], ["O", 0.406, 0.3555, 0.2016], ["O", 0.2087, 0.4811, 0.7144], ["Y", 0.8603, 0.8045, 0.8176], ["O", 0.4265, 0.5145, 0.9425], ["Y", 0.3972, 0.9647, 0.4401], ["Y", 0.1346, 0.8721, 0.6125], ["O", 0.685, 0.7343, 0.9374], ["Y", 0.734, 0.3544, 0.7896], ["O", 0.2208, 0.561, 0.2545], ["O", 0.0532, 0.4534, 0.5427], ["O", 0.0671, 0.8087, 0.4029], ["O", 0.8784, 0.9419, 0.442], ["Y", 0.5336, 0.1548, 0.9722], ["O", 0.4489, 0.5907, 0.1845], ["O", 0.2367, 0.2512, 0.708], ["Y", 0.0968, 0.6096, 0.8094], ["O", 0.3853, 0.2412, 0.9082], ["Y", 0.8193, 0.5726, 0.0335], ["O", 0.9011, 0.4075, 0.0816], ["O", 0.1954, 0.0354, 0.2234], ["O", 0.4819, 0.9876, 0.8779], ["O", 0.4935, 0.8328, 0.0392], ["O", 0.5196, 0.6165, 0.4618], ["Y", 0.3043, 0.85, 0.8539], ["Y", 0.5755, 0.6016, 0.8298], ["Y", 0.2262, 0.1259, 0.8567], ["Y", 0.741, 0.4674, 0.3462], ["O", 0.9149, 0.3803, 0.3095], ["Ge", 0.8334, 0.94, 0.5848], ["O", 0.4975, 0.7837, 0.7931], ["O", 0.9804, 0.9029, 0.1929], ["O", 0.1515, 0.3258, 0.3002], ["O", 0.1569, 0.2058, 0.0375], ["Y", 0.5359, 0.2298, 0.2809], ["Y", 0.0537, 0.487, 0.201], ["O", 0.7621, 0.3986, 0.5306], ["Y", 0.0389, 0.0498, 0.0772], ["O", 0.9802, 0.6989, 0.6898]]}, "run_times": ["r²SCAN and HSE06 on the channel's crystal in our DFT code (4 atoms): 11 s on 16 vCPUs (Intel Xeon).", "melt, quench and vibrations of the glass with PET-MAD, 6 runs (102 atoms): 1,871 to 2,414 s each on 4 vCPUs (AMD EPYC).", "r²SCAN relaxation of the glass in our DFT code, 6 runs (102 atoms): 98 to 624 s each on 16 vCPUs (AMD EPYC, Intel Xeon).", "levels of the glass in our DFT code, once with HSE06 and twice with dielectric-dependent PBE0, 6 runs (102 atoms): 243 to 531 s each on 16 vCPUs (AMD EPYC, Intel Xeon).", "melt and quench of the insulator on the channel with PET-MAD, 10 runs (279 atoms): 704 to 1,268 s each on 16 vCPUs (AMD EPYC, Intel Xeon).", "r²SCAN relaxation of the stack in our DFT code, 10 runs (369 atoms): 360 to 1,029 s each on 16 vCPUs (Intel Xeon)."]}